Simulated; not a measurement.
{"formula": "C14H13N5OZn", "space_group": "P-1", "property": "band gap", "method": {"name": "HSE06, without phonons or spin–orbit coupling, but for the values that name the coupling", "program": "dft", "known_error": "In our tests on 150 semiconductors to which it gave 1 to 4 eV, HSE06 missed the measured gap by 0.3 eV on average, and was up to about 1 eV too narrow in ionic ones."}, "notes": ["Coordinates of k are in the reciprocal axes of the conventional cell.", "The remaining notes are on the crystal's structure and ground state.", "r²SCAN makes azides too stable beside N₂. So an azide can seem stable though the real one would release energy by giving off N₂."], "structure": {"cell": {"a": 6.044, "b": 10.413, "c": 11.253, "alpha": 67.3, "beta": 87.41, "gamma": 79.67}, "sites": [["Zn", "2i", 0.2431, 0.0493, 0.0248], ["C", "2i", 0.0164, 0.9541, 0.7317], ["C", "2i", 0.0538, 0.3045, 0.2496], ["C", "2i", 0.0652, 0.773, 0.6476], ["C", "2i", 0.1022, 0.9043, 0.6385], ["C", "2i", 0.1331, 0.2477, 0.1589], ["C", "2i", 0.2738, 0.3252, 0.049], ["C", "2i", 0.3038, 0.3358, 0.8368], ["C", "2i", 0.307, 0.3853, 0.6077], ["C", "2i", 0.3401, 0.2843, 0.7344], ["C", "2i", 0.3462, 0.3489, 0.502], ["C", "2i", 0.4171, 0.1389, 0.7567], ["C", "2i", 0.4281, 0.2072, 0.5234], ["C", "2i", 0.4662, 0.1054, 0.6471], ["C", "2i", 0.4946, 0.679, 0.8977], ["O", "2i", 0.4421, 0.0379, 0.8726], ["N", "2i", 0.0946, 0.8701, 0.0876], ["N", "2i", 0.0986, 0.1207, 0.1692], ["N", "2i", 0.1592, 0.7454, 0.1348], ["N", "2i", 0.2109, 0.6239, 0.1796], ["N", "2i", 0.3012, 0.2578, 0.9569], ["H", "2i", 0.0388, 0.056, 0.7293], ["H", "2i", 0.0884, 0.407, 0.2389], ["H", "2i", 0.1278, 0.7325, 0.5746], ["H", "2i", 0.1941, 0.9682, 0.56], ["H", "2i", 0.1894, 0.4361, 0.0034], ["H", "2i", 0.2489, 0.4951, 0.5938], ["H", "2i", 0.2793, 0.4511, 0.8064], ["H", "2i", 0.3171, 0.4289, 0.4053], ["H", "2i", 0.3934, 0.6215, 0.9763], ["H", "2i", 0.4094, 0.7886, 0.8537], ["H", "2i", 0.4611, 0.1766, 0.4415], ["H", "2i", 0.4712, 1.0046, 0.3367], ["H", "2i", 0.4869, 0.3692, 0.1737]], "relaxed_in": "r²SCAN+rVV10", "starting_structure": "a measured one from the Crystallography Open Database"}, "values": {"band_gap_eV": 3.4, "gap_type": "direct", "valence_top_at": "zone-boundary point k = (0, 0.5, 0)", "conduction_bottom_at": "zone-boundary point k = (0, 0.5, 0)", "least_direct_gap_eV": 3.4, "band_gap_with_spin_orbit_eV": 3.4}, "ground_state": {"method": "r²SCAN+rVV10", "program": "dft", "energy_above_hull_meV_per_atom": 234, "band_gap_eV": 2.6, "magnetic_order": "none"}, "notes_on_the_results": {"notes": ["Spin–orbit coupling doesn't change the gap in r²SCAN on this structure, and so is taken not to change HSE06's.", "The remaining notes are on the crystal's structure and ground state.", "Its volume ends 5% smaller than in the measured structure from which it began. The calculation leaves out thermal and zero-point expansion."]}, "run_times": {"this_property": ["HSE06 single point with band energies (68 atoms, 16 k-points, bands at 1 k-point): 43 s on 32 vCPUs (AMD EPYC).", "r²SCAN single point, 2 runs (68 atoms): 10 s (16 k-points) and 28 s (60 k-points) on 16 vCPUs (AMD EPYC).", "r²SCAN single point with band energies, 3 runs (68 atoms, 16 k-points): from 15 s (bands at 15 k-points) to 33 s (bands at 82 k-points) on 16 vCPUs (AMD EPYC), summing to 65 s.", "r²SCAN+SOC single point with band energies (68 atoms, 16 k-points, with a search for the band edges over many further k-points): 37 s on 16 vCPUs (AMD EPYC).", "Together these used 60 vCPU-minutes.", "Of these, the runs added for a study of the band edges with spin–orbit coupling (methods run: r²SCAN, r²SCAN+SOC) used 37 vCPU-minutes.", "A calculation may also rest on runs that weren't added for it."]}}